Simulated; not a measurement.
{"formula": "NdGdOs2P2O2", "space_group": "P4mm", "property": "relaxed structure and formation energy", "method": {"name": "r²SCAN", "program": "our DFT code", "known_error": "On compounds of trivalent lanthanides with 4f in the core in our tests, it missed measured volumes by 1.5% and five formation enthalpies by 0.1 eV per atom on average. Its competing phases and elements may have used any of our builds. Put on one zero, their energies agreed within 0.13 meV per atom in nine of ten, but about one magnetic run in fifty ended in another state."}, "notes": ["A learned potential took the relaxation's first steps, and DFT finished it. No distortion of lower symmetry was looked for, except any that an order of spins or orbitals brings, so the crystal may be unstable against one.", "The values with spin–orbit coupling rest on a further run, with no atom moved and the spins started along c. All the others leave it out. The coupling's change in the states at the Fermi level is from a coarse mesh of k-points, which in our tests left it up to 0.06 per eV per atom off.", "The hull is built from a list of measured and predicted phases of these elements, in the same method. Most of those were relaxed by a learned potential and then loosely by DFT, which in a few left the potential's cell as it was.", "The states at the Fermi level are averaged over about 0.1 eV.", "A label such as P1 counts that element's sites, in the structure's order.", "Our list of phases has no other structure of this formula, so none was compared.", "Nd is calculated as trivalent, with its 4f electrons held in the core, so their moment and levels are left out. Its PAW file is pslibrary's, regenerated with an added f projector that was set by agreement with VASP.", "Holding 4f in the core leaves false steps in formation energy from one lanthanide to the next. In our tests against measurement, and relative to La₂O₃, the sesquioxides in plain r²SCAN are bound too weakly by 0.4 eV for each Pr, 0.25 for Nd and 0.1 for Sm, and too strongly by up to 0.1 for Tb to Er and 0.2 for Tm. Gd's and Lu's, with 4f in the valence, are 0.15 and 0.2 too weak on that scale. The steps are smaller in alloys. The energy above the hull mostly cancels these steps. A frozen 4f shell overstates the lanthanides' contraction.", "The formation energy isn't corrected for spin–orbit coupling.", "Its values with spin–orbit coupling are our DFT code's without it, plus the changes that VASP finds in r²SCAN, since our DFT code can't add it with our PAW files that hold 4f electrons in the core.", "r²SCAN can choose the wrong magnetic order in a metal."], "caution": "Some of these results are doubtful; see the notes after them.", "values": {"formation_energy_eV_per_atom": -2.019, "energy_above_hull_meV_per_atom": 1, "band_gap_eV": 0.0, "states_at_fermi_level_per_eV_per_atom": 0.19, "unenhanced_sommerfeld_coefficient_mJ_per_K2_per_mol_of_atoms": 0.44, "density_g_per_cm3": 9.79, "volume_Å3_per_atom": 16.44, "magnetic_order_without_the_4f_moments_of_Nd": "antiferromagnetic", "kind_of_order_is_decided_in_this_method": false, "net_moment_without_the_4f_moments_of_Nd_μB_per_formula_unit": 0.0, "band_gap_with_spin_orbit_eV": 0.0, "states_at_fermi_level_with_spin_orbit_per_eV_per_atom": 0.2, "dimensions_of_bonding": 3, "is_polar": true, "nearest_neighbours_Å": {"Gd–O": 2.28, "Os–P": 2.33, "Nd–O": 2.34}, "neighbours": {"Nd": "4 O at 2.34 Å and 4 P at 3.33 Å", "Gd": "4 O at 2.28 Å and 4 P at 3.33 Å", "Os": "4 P (2 at 2.33 and 2 at 2.34 Å) and 4 Os at 2.84 Å [OsP₄ tetrahedron, angles 105 to 119°]", "P1": "4 Os at 2.33 Å and 4 Gd at 3.33 Å", "P2": "4 Os at 2.34 Å and 4 Nd at 3.33 Å", "O": "2 Gd at 2.28 Å and 2 Nd at 2.34 Å"}, "shortest_distances_of_other_pairs_Å": {"Gd–Os": 3.55, "Nd–Os": 3.57, "Nd–Gd": 3.64}, "lowest_mixture_of_other_formulas": [{"formula": "GdOsPO", "space_group": "P4/nmm", "share_of_atoms": 0.5, "formation_energy_eV_per_atom": -2.026, "structure_is_by_analogy": true}, {"formula": "NdOsPO", "space_group": "P4/nmm", "share_of_atoms": 0.5, "formation_energy_eV_per_atom": -2.013, "structure_is_by_analogy": true}], "energy_above_that_mixture_meV_per_atom": 1}, "structure": {"cell": {"a": 4.013, "c": 8.167}, "sites": [["Nd", "1a", 0, 0, 0], ["Gd", "1b", 0.5, 0.5, 0.2795], ["Os", "2c", 0.5, 0, 0.6388], ["P", "1a", 0, 0, 0.4929], ["P", "1b", 0.5, 0.5, 0.7859], ["O", "2c", 0.5, 0, 0.1472]], "relaxed_in": "r²SCAN", "before_relaxation": {"source": "a calculated one from the Open Quantum Materials Database", "space_group": "P4mm", "cell": {"a": 4.021, "c": 8.114}, "sites": [["Nd", "1a", 0, 0, 0], ["Gd", "1b", 0.5, 0.5, 0.2797], ["Os", "2c", 0.5, 0, 0.64], ["P", "1a", 0, 0, 0.491], ["P", "1b", 0.5, 0.5, 0.7906], ["O", "2c", 0.5, 0, 0.1478]]}}, "notes_on_the_results": {"notes": ["Through its 4 P and 4 O, Nd shares faces with 4 Nd, edges with 4 Gd and 4 Os, and corners with 4 Nd and 8 Os. Through its 4 P and 4 O, Gd shares faces with 4 Gd, edges with 4 Nd and 4 Os, and corners with 4 Gd and 8 Os. Through its 4 P, Os shares edges with 2 Nd, 2 Gd and 4 Os, and corners with 4 Nd, 4 Gd and 4 Os (Os–P–Os 118 to 119°).", "The formation energy is relative to double hcp Nd, ferromagnetic hcp Gd, hcp Os, black P (measured enthalpies usually start from red P or else from white P, which lies higher) and O₂ molecules.", "The magnetic order is undecided, since the lowest states are too close to rank with confidence.", "It has no gap, as the valence and conduction bands overlap, by at least 0.36 eV.", "In VASP's r²SCAN it has no gap with spin–orbit coupling, as the valence and conduction bands touch. Without it there is none, as they overlap by at least 0.36 eV.", "Its bands, in r²SCAN, touch or overlap only slightly, and that functional can close a real gap."]}, "run_times": {"relaxation_and_ground_state": ["The learned potential PET-OMat, first guess at the structure, which DFT may not use (8 atoms): 11 s on 4 vCPUs (Intel Xeon).", "Our DFT code, r²SCAN single point, 10 runs (spin-polarised): from 17 s (8 atoms, 64 k-points) to 82 s (8 atoms, 720 k-points) on 4 vCPUs (Intel Xeon), summing to 6.7 min.", "Our DFT code, r²SCAN single point, 2 runs (16 atoms, spin-polarised): 17 s (144 k-points, light settings) and 55 s (360 k-points) on 16 vCPUs (Intel Xeon).", "Our DFT code, r²SCAN relaxation, 4 runs (spin-polarised): from 14 s (8 atoms, 720 k-points, 5 steps) to 66 s (16 atoms, 360 k-points, 5 steps) on 16 vCPUs, summing to 2.0 min.", "Our DFT code, r²SCAN single point with band energies, 3 runs (16 atoms, 360 k-points, spin-polarised): from 48 s (bands at 24 k-points) to 91 s (bands at 289 k-points) on 16 vCPUs (Intel Xeon), summing to 3.3 min."]}}